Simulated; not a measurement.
{"formula": "Ce3Pd3Bi4", "space_group": "I-43d", "property": "sound speeds, the Debye temperature, and rough estimates of the thermal conductivity", "method": {"name": "Christoffel's equation for sound, starting from the crystal as relaxed in optB88-vdW", "program": "VASP 6.6.1", "run_in": "optB88-vdW", "by_quantity": ["Debye temperature, longitudinal speed of sound, transverse speed of sound: optB88-vdW, from the elastic constants"], "in_general": "The elastic constants, from strained cells in the ground state's own method, give the speeds and the Debye temperature. Cahill's model gives the conductivity of a glass, and Slack's formula a rough one for the crystal, with no scattering calculated and the anharmonicity guessed from Poisson's ratio. In our test on 51 measured crystals, with r²SCAN's elastic constants, Slack's was typically off by a factor of 2.6, either way. The ground state's own program gives the stresses. Our own scripts fit the elastic constants to them, and apply the published formulas."}, "values": {"longitudinal_sound_speed_of_a_polycrystal_in_km/s": 3.44, "shear_sound_speed_of_a_polycrystal_in_km/s": 1.78, "Debye_mean_of_the_sound_speeds_in_km/s": 1.99, "highest_sound_speed_in_any_direction_in_km/s": 3.46, "lowest_sound_speed_in_any_direction_in_km/s": 1.74, "acoustic_impedance_of_a_polycrystal_in_MRayl": 35.3, "Debye_temperature_from_the_elastic_constants_in_K": 201, "least_lattice_thermal_conductivity_at_300_K_by_Cahill's_model_in_W/(m_K)": 0.43, "lattice_thermal_conductivity_at_300_K_by_Slack's_formula_in_W/(m_K)": 1.5}, "structure": {"cell": {"a": 10.06}, "sites": [["Ce", "12a", 0.375, 0, 0.25], ["Pd", "12b", 0.875, 0, 0.25], ["Bi", "16c", 0.0867, 0.0867, 0.0867]], "relaxed_in": "optB88-vdW", "starting_structure": "a calculated one from the Materials Project"}, "notes_on_the_results": {"notes": ["Sound, from the elastic constants by VASP's optB88-vdW: in a polycrystal 3.44 km/s lengthwise and 1.78 in shear, from a bulk modulus of 78.2 GPa, a shear modulus of 32.5 GPa and a density of 10.28 g/cm³. Its acoustic impedance is 35.3 MRayl.", "The three waves' speeds in km/s are 3.41, 1.80 and 1.80 along a. Over all directions they range from 1.74 to 3.46.", "Debye temperature: 201 K, from a mean speed of 1.99 km/s, which is over the single crystal's directions and weights the slowest waves most.", "Cahill's model gives 0.43 W/(m K) at 300 K for the conductivity that its lattice would have as a glass, which is roughly the least that it could have.", "Slack's formula gives 1.5 W/(m K) at 300 K, for 20 atoms in the primitive cell and a Grüneisen parameter of 1.89, which is only guessed from Poisson's ratio, 0.32. No scattering of phonons was calculated."]}, "run_times": {"this_calculation": ["The learned potential PET-OMat, finite-difference Hessian to precondition DFT's relaxation, 2 runs (20 atoms): 12 s each on 4 vCPUs (AMD EPYC).", "VASP, optB88-vdW relaxation in a fixed cell for the elastic constants, 2 runs (20 atoms, 7×7×7 k-mesh, 3 steps): 60 min to 3.7 h each on 32 vCPUs (Intel Xeon).", "Together these used 149 vCPU-hours."]}}